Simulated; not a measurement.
{"formula": "Cd2(SO4)(OH)2", "space_group": "C2/c", "property": "point defect", "of": {"defect": "Cl on O's site", "site": ["O", "8f", 0.1816, 0.1335, 0.7995]}, "method": {"name": "r²SCAN supercell at one k-point, searched from several starting structures in PBEsol, relaxed in VASP, given its energies by single points in our DFT code, corrected for its size, and set against HSE06's band edges", "program": "VASP 6.6.1 for the supercells' structures, with our DFT code for their energies, our DFT code for the band edges and the permittivity, and pydefect 0.10.1 for the correction", "known_error": "Twenty donors' levels were 0.15 eV from measured ones on average, but the seven deeper than 0.1 eV were 0.4 off and the worst 1.4; formation energies were 0.5 eV off for Schottky and Frenkel pairs, nearly all in halides, and a like calculation of neutral oxygen vacancies was 0.8 eV off. All those tests but the oxygen vacancies' had VASP's energies for the supercells, and not our DFT code's. The cells weren't relaxed again in our DFT code, which would usually change the energies only slightly."}, "notes": ["Charges from +1 to −1 were calculated, in a supercell of 88 atoms whose images lie 10.1 Å apart. There, at one mean-value k-point, away from Γ, VASP relaxed twelve defect structures with PBEsol, and then, with r²SCAN, the best at each charge that the defect held. A relaxation stops, often at its first step in the second functional, once it is predicted to gain under 4 meV more in the first or 8 meV in the second, and that gain is counted. One that runs out of steps may have up to 50 meV left. The size correction (after Kumagai and Oba) uses a static permittivity of 7.0 to 8.1 by axis. Of three sites it is on the one that is lowest at a charge of +1, by 1.20 and 1.26 eV in PBEsol. Its other charges were started only there, and on another site its levels may differ.", "The remaining notes are on the crystal's structure and ground state.", "The gap in r²SCAN is typically 20 to 30% too narrow, by our tests."], "caution": "Some of these results are doubtful; see the notes after them.", "structure": {"cell": {"a": 11.602, "b": 7.753, "c": 6.485, "beta": 116.74}, "sites": [["Cd", "8f", 0.2487, 0.0974, 0.1866], ["H", "8f", 0.0904, 0.1398, 0.6931], ["S", "4e", 0, 0.3132, 0.25], ["O", "8f", 0.0417, 0.2056, 0.108], ["O", "8f", 0.1093, 0.4248, 0.4058], ["O", "8f", 0.1816, 0.1335, 0.7995]], "relaxed_in": "r²SCAN", "starting_structure": "a calculated one from the Materials Project"}, "values": {"host_band_gap_eV": 4.57, "stable_charges": [1, -1], "transition_levels": [{"charges": "+1/-1", "above_valence_band_eV": 3.86, "below_conduction_band_eV": 0.72}], "formation_energy_with_fermi_level_at_valence_band_top_eV": {"+1": -1.43, "-1": 6.28}, "formation_energy_with_fermi_level_in_mid_gap_eV": 0.85, "growth_for_these_energies": {"favours_the_defect": "most", "chemical_potentials_from_elements_at_0_K_eV": {"Cl": -1.57, "O": -1.87}, "in_equilibrium_with": ["H₂ gas at 1000 K and 1 bar", "solid CdCl₂ from the Materials Project", "solid CdSO₄ from the Materials Project"]}}, "ground_state": {"method": "r²SCAN", "program": "our DFT code", "energy_above_hull_meV_per_atom": 0, "magnetic_order": "none"}, "notes_on_the_results": {"notes": ["Aligned by the mean electrostatic potential, HSE06's valence-band top lies 0.79 eV below r²SCAN's, and its conduction-band bottom 0.43 eV above r²SCAN's, whose gap is 3.35 eV with the supercell's settings. Unless it is said below, a deep level stays put while those edges move, so its depth changes by that edge's shift.", "The formation energies and levels are from single points in our DFT code with r²SCAN, at the same k-point, on the structures that VASP relaxed: the perfect cell's and the defect's at charges of +1, 0 and −1, and also as the trapped electron distorts it. The elements' energies are our DFT code's too, as the chemical potentials are. The structures, the spins and the orbitals that decide which states count are VASP's. So are r²SCAN's own gap and band edges above.", "The level (+1/−1) takes more than one electron at once (negative U), and there the charge 0 lies 0.54 eV higher with its electron self-trapped (and its self-interaction taken out).", "At a charge of +1, it has 1 H at 1.86 Å and 3 Cd at 2.56 to 2.64 Å, where O had 1 H at 0.97 Å and 3 Cd at 2.20 to 2.29 Å, and lies 0.4 Å off the site, and one H atom has moved 1.3 Å away from the defect's site. At a charge of −1, it has 3 Cd at 2.48 to 2.63 Å, 1 H at 2.50 Å and 3 O at 2.72 to 3.02 Å, where O had 1 H at 0.97 Å, 3 Cd at 2.20 to 2.29 Å and 2 O at 2.80 to 3.05 Å (of which 1 H is now 3.19 Å away), and lies 0.6 Å off the site, and one H atom has moved 2.9 Å away from the defect's site.", "At a charge of −1 the extra electrons spread widely from each of the search's usual starting structures that settled in PBEsol, whose conduction band lies too low. So three distorted starting structures were relaxed again at a k-point where that band lies 0.94 eV higher. The lowest structure that kept those electrons localised was relaxed in r²SCAN at the usual k-point, and kept them there too.", "These further numbers aren't settled. The distortion that traps the electron costs 1.41 eV, so that its light would peak at 2.98 eV.", "With the Fermi level at the valence-band top, the formation energy is 2.96 eV at a charge of 0. By these runs that charge is never stable.", "Cl₂, H₂ and O₂ are taken as no richer than at 1000 K and 1 bar, and all else is at 0 K. With the Fermi level less than 1.43 eV above the valence-band top its energy is below zero, so it would form until it had pushed the Fermi level back. The supercell's shape and volume were held, and the strain around this Cl reaches its images, so the formation energies may be too high or too low.", "Only the nearest neighbours are listed, so longer bonds may be left out. HSE06 often makes so wide a gap too narrow, by a few tenths of an eV or, in the widest, by over 2 eV, so levels may lie further from one edge or both than is given, and one just inside the true gap may be missed. The edges' error also passes into the formation energies of charged states, and of those with a shallow or localised carrier."]}, "run_times": {"this_property": ["Our DFT code, r²SCAN single point (22 atoms, 36 k-points): 15 s on 4 vCPUs (Intel Xeon).", "Our DFT code, HSE06 single point with band energies (22 atoms, 3×3×3 k-mesh, bands at 1 k-point): 52 s on 16 vCPUs (AMD EPYC).", "Our DFT code, r²SCAN single point with band energies (22 atoms, 75 k-points, bands at 4 k-points): 21 s on 4 vCPUs (Intel Xeon).", "Our DFT code, r²SCAN DFPT Γ-point phonons, permittivity and Born charges with their ground state (22 atoms, 36 k-points, further k-points of its own for the field's response): 46 s on 16 vCPUs (AMD EPYC).", "pydefect, finite-size charge corrections, 20 runs: 2 to 5 s each on 4 vCPUs, summing to 54 s.", "Our DFT code, r²SCAN single point, 5 runs (88 atoms, 1 k-point): from 56 s to 96 s (spin-polarised) on 4 vCPUs (Intel Xeon), summing to 5.6 min.", "Our DFT code, r²SCAN single point with band energies (22 atoms, 75 k-points, bands at 14 k-points): 55 s on 4 vCPUs (Intel Xeon).", "Its runs, timed or not, include those on the perfect crystal, and any on an element, but not those behind its hull of competing phases."]}}